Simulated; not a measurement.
{"formula": "BaRuO3", "space_group": "R-3m", "property": "relaxed structure and ground state", "method": {"name": "optB88-vdW", "program": "VASP 6.6.1", "in_general": "The crystal is relaxed with density functional theory in VASP, a plane-wave PAW code, using optB88-vdW, a nonlocal van der Waals functional, with spin. DFT starts from a learned potential's guess (PET-MAD or PET-OMat) where that lies near the starting structure, and from the starting structure too where the guess goes far. A few collinear magnetic orders are tried wherever a moment survives, and the relaxation keeps the starting symmetry unless such an order lowers it. All this is at 0 K, for perfectly ordered crystals, without zero-point energy, spin–orbit coupling or a Hubbard U. VASP gives the energies, forces and stresses, and our own optimiser moves the atoms and the cell, with the stress corrected for the finite cutoff.", "caveats": ["The ground state's runs didn't search the filling of the open d or f shell, so a state of lower energy, perhaps with a gap, may have been missed."]}, "values": {"volume_Å3_per_atom": 13.89, "density_g_per_cm3": 6.85, "formation_energy_eV_per_atom": -2.095, "band_gap_eV": 0.0, "magnetic_order": "antiferromagnetic", "net_spin_moment_μB_per_formula_unit": 0.0, "largest_atomic_spin_moment_μB": 0.41}, "structure": {"cell": {"a": 5.759, "c": 21.756}, "sites": [["Ba", "3a", 0, 0, 0], ["Ba", "6c", 0, 0, 0.2186], ["Ru", "3b", 0, 0, 0.5], ["Ru", "6c", 0, 0, 0.3831], ["O", "9e", 0.5, 0, 0], ["O", "18h", 0.1568, 0.8432, 0.5589]], "relaxed_in": "optB88-vdW", "starting_structure": "a calculated one from the Materials Project", "before_relaxation": {"space_group": "R-3m", "cell": {"a": 5.795, "c": 21.589}, "sites": [["Ba", "3a", 0, 0, 0], ["Ba", "6c", 0, 0, 0.2179], ["Ru", "3b", 0, 0, 0.5], ["Ru", "6c", 0, 0, 0.3831], ["O", "9e", 0.5, 0, 0], ["O", "18h", 0.156, 0.844, 0.5585]]}}, "notes_on_the_results": {"notes": ["Relaxed BaRuO₃: space group R-3m, 15 atoms in the primitive cell, 13.89 Å³ per atom, 6.85 g/cm³", "Neighbours: Ba1 has 12 O (6 at 2.88 and 6 at 2.93 Å) [BaO₁₂ cuboctahedron]. Ba2 has 12 O (6 at 2.89, 3 at 2.98 and 3 at 3.00 Å) [BaO₁₂ anticuboctahedron]. Ru1 has 6 O at 2.02 Å and 2 Ru at 2.54 Å [RuO₆ octahedron, angles 84 to 96°]. Ru2 has 6 O (3 at 1.98 and 3 at 2.01 Å) and 1 Ru at 2.54 Å [RuO₆ octahedron, angles 85 to 93°]. O1 has 2 Ru at 1.98 Å (180° apart) and 4 Ba (2 at 2.88 and 2 at 3.00 Å). O2 has 2 Ru at 2.01 and 2.02 Å (78° apart) and 4 Ba (2 at 2.89, 1 at 2.93 and 1 at 2.98 Å). The shortest Ba–Ru distance is 3.50 Å.", "Formation energy: −2.095 eV per atom, from bcc Ba (space group Im-3m), hcp Ru (space group P6_3/mmc) and O₂ molecules.", "Magnetism: antiferromagnetic, with no net moment. Spins are opposed in all of the Ru2–Ru2 pairs at 3.97 Å and in all at 5.09 Å. The spins form alternating (001) layers, 2.2 to 5.1 Å apart. The pairs that O bridges at over 140° are Ru–O–Ru at 3.97 Å (180°), all opposed. The moments within atomic spheres, whose radii are about 0.4 of each atom's shortest bond and so grow with it, are Ru2 ±0.41, O2 ±0.04 μB.", "This is the lowest state found from ten collinear starts. On the structure relaxed from parallel spins, rougher runs with fewer k-points give the states these energies in meV per magnetic atom, by the share of pairs that are opposed: this order (all of Ru2–Ru2 at 3.96 Å), −4.8; all of Ru1–Ru2 at 2.54 Å and none of Ru2–Ru2 at 3.96 Å, −3.1; no moments, 0. With each relaxed and with the full k-points, this state lies 4.3 meV per magnetic atom below the state without moments. The atoms that count as magnetic here are 2/3 of the Ru.", "Band gap (optB88-vdW): none, so it is a metal. The density of states at the Fermi level, averaged over about 0.1 eV, is 0.35 per eV per atom."]}, "run_times": {"this_calculation": ["VASP, optB88-vdW single point, 23 runs: from 43 s (15 atoms, 108 k-points, light settings) to 12 min (30 atoms, 64 k-points, spin-polarised, light settings) on 32 vCPUs, summing to 73 min.", "The learned potential PET-OMat, finite-difference Hessian to precondition DFT's relaxation, 4 runs (15 atoms): 10 to 12 s each on 4 vCPUs, summing to 46 s.", "VASP, optB88-vdW relaxation, 4 runs (15 atoms, 108 k-points): from 2.8 min (3 steps) to 6.3 min (spin-polarised, 3 steps) on 32 vCPUs (AMD EPYC), summing to 21 min.", "VASP, optB88-vdW single point with band energies (15 atoms, 245 k-points, bands at 90 k-points, spin-polarised): 6.0 min on 32 vCPUs (AMD EPYC).", "Together these used 53 vCPU-hours."]}}